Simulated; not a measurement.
{"formula": "SrTaF7", "space_group": "P2_1/m", "property": "point defect", "of": {"defect": "Ta on Sr's site"}, "method": {"name": "HSE06 supercell at one k-point, with the atoms held where r²SCAN left them after a search in PBEsol, and corrected for its size", "program": "VASP 6.6.1, with our DFT code for the band gap and the permittivities, and pydefect 0.10.1 for the correction", "known_error": "This sort of defect wasn't checked systematically, but donors' levels deeper than 0.1 eV were 0.3 eV from measured ones on average, and anion vacancies' 0.5 eV."}, "notes": ["Charges from +4 to +1 were calculated, in a supercell of 72 atoms whose images lie 9.9 Å apart. There, at one mean-value k-point, away from Γ, VASP relaxed twelve defect structures with PBEsol, and then, with r²SCAN, the best at each charge that the defect held. A relaxation stops, often at its first step in the second functional, once it is predicted to gain under 4 meV more in the first or 8 meV in the second, and that gain is counted. One that runs out of steps may have up to 50 meV left. The size correction (after Kumagai and Oba) uses a static permittivity of 7.7 to 8.6 by axis.", "Where Ta has a partly filled d or f shell, its levels are less sure, since its structures and spins are r²SCAN's, and a hybrid too can misplace such a shell.", "Each charge's spin was chosen in PBEsol, at a k-point that splits degenerate levels, so a higher one may be the true one. Places off the site weren't searched at a charge of +3, and so small an ion may lie lower at one. Only the nearest neighbours are listed, so longer bonds may be left out.", "The remaining notes are on the crystal's structure and ground state.", "The gap of a halide in r²SCAN is typically 25 to 35% too narrow, by our tests."], "caution": "Some of these results are doubtful; see the notes after them.", "values": {"host_band_gap_eV": 7.85, "stable_charges": [3, 2, 1, 0], "further_charges_may_be_stable": true, "transition_levels": [{"charges": "+3/+2", "above_valence_band_eV": 5.22, "below_conduction_band_eV": 2.63}, {"charges": "+2/+1", "above_valence_band_eV": 6.22, "below_conduction_band_eV": 1.63}, {"charges": "+1/0", "above_valence_band_eV": null, "below_conduction_band_eV": null}]}, "structure": {"cell": {"a": 4.875, "b": 7.218, "c": 6.718, "beta": 94.29}, "sites": [["Sr", "2e", 0.031, 0.25, 0.3169], ["Ta", "2e", 0.4644, 0.25, 0.7817], ["F", "2e", 0.1671, 0.25, 0.9542], ["F", "2e", 0.5837, 0.25, 0.5053], ["F", "2e", 0.649, 0.25, 0.0514], ["F", "4f", 0.1923, 0.0758, 0.6412], ["F", "4f", 0.3239, 0.5264, 0.2155]], "relaxed_in": "r²SCAN", "starting_structure": "a calculated one from the Materials Project"}, "ground_state": {"method": "r²SCAN", "program": "our DFT code", "energy_above_hull_meV_per_atom": 0, "magnetic_order": "none"}, "notes_on_the_results": {"notes": ["VASP then ran HSE06 on three of the defect's structures and on the perfect cell, with the atoms held. Those are the states that were stable in r²SCAN or might become so, and the hybrid hasn't tested any other charge. The valence-band top is the perfect cell's highest level, moved by r²SCAN's step from its k-point to the true top, and the gap of 7.8 eV is HSE06's by our DFT code. These values leave out spin–orbit coupling, which narrows the ground state's gap by 0.04 eV.", "As the Fermi level rises through the gap, the defect's charge goes from +3 to +2, then +1, then 0. (+3/+2) lies 5.22 eV above the valence-band top and 2.63 eV below the conduction-band bottom. (+2/+1) lies 6.22 eV above the valence-band top and 1.63 eV below the conduction-band bottom. (+1/0) isn't settled: at a charge of 0, a further electron may well be held like the one before it, but this method can't show by how much. It isn't known whether the defect can turn negative.", "Counting from the valence-band top, the study from r²SCAN's energies, in the same gap, has (+3/+2) at 5.28 eV; (+2/+1) at 6.16 eV; (+1/0) not settled. That study's figures are by VASP.", "At a charge of +3, it has 8 F at 1.84 to 3.06 Å, where Sr had 10 F at 2.48 to 2.89 Å (of which 2 F are now 2.88 to 3.17 Å away), and lies 0.4 Å off the site, and one F atom has moved 1.1 Å towards the defect's site. At a charge of +2, with one unpaired electron and 94% of the atoms' spin on one Ta, it has 6 F at 1.84 to 2.11 Å, where Sr had 10 F at 2.48 to 2.89 Å (of which 4 F are now 2.86 to 3.55 Å away), and lies 0.5 Å off the site, and one F atom has moved 1.3 Å towards the defect's site. At a charge of +1, with two unpaired electrons and 94% of the atoms' spin on one Ta, it has 7 F at 2.09 to 2.28 Å, where Sr had 10 F at 2.48 to 2.89 Å (of which 3 F are now 3.02 to 3.53 Å away), and lies 0.4 Å off the site, and 3 F atoms have moved 0.7 to 0.8 Å towards the defect's site.", "Where this defect's charge is +2, an atom has left its site, or a carrier lies some way off, so the defect has no clear centre. The size correction's point charge is then put at whichever of several places, among the defect's parts, makes the correction largest. One point charge describes so extended a defect only roughly, so that energy and its levels are less sure.", "HSE06 often makes so wide a gap too narrow, by a few tenths of an eV or, in the widest, by over 2 eV, so levels may lie further from one edge or both than is given, and one just inside the true gap may be missed."]}, "run_times": {"this_property": ["Our DFT code, r²SCAN single point (18 atoms, 40 k-points): 8 s on 4 vCPUs (AMD EPYC).", "Our DFT code, HSE06 single point with band energies (18 atoms, 24 k-points, bands at 2 k-points): 48 s on 16 vCPUs (AMD EPYC).", "Our DFT code, r²SCAN single point with band energies (18 atoms, 72 k-points, bands at 4 k-points): 11 s on 4 vCPUs (AMD EPYC).", "Our DFT code, r²SCAN DFPT Γ-point phonons, permittivity and Born charges with their ground state (18 atoms, 40 k-points, further k-points of its own for the field's response): 30 s on 16 vCPUs (AMD EPYC).", "pydefect, finite-size charge corrections, 19 runs: 2 to 3 s each on 4 vCPUs, summing to 44 s.", "Its runs, timed or not, include those on the perfect crystal, and the semilocal search for the defect's structures."]}}